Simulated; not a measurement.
{"formula": "Bi", "space_group": "R-3m", "property": "orbital make-up of the electronic states", "method": {"name": "r²SCAN+rVV10, with Löwdin's projections of the states", "program": "our DFT code", "known_error": "In our tests on 61 crystals, our DFT code and VASP agreed within 0.05 eV on a centre and 1 point on a share nine times in ten, but another choice of orbitals often changes a share by 10 to 60% of itself, and typically moves a centre by 0.1 eV, or by 0.3 for an early metal's d and 0.7 for a metal's p."}, "notes": ["Our DFT code projects the states on free atoms' orbitals, made orthogonal by Löwdin's method, and our own script averages over energy, so counts and shares are approximate.", "A shell's centre is the mean energy of the middle 80% of its filled states, over all its element's atoms, and its marks are the means around their 10% and 90% points. Its count includes its share of the bonds, so a formally empty shell has one too.", "Energies are from the Fermi level, and states are counted down to −17 eV. A shell may have gaps between its marks, so its centre is a mean and needn't be a level. Weight in a distant band can pull a mark far out, and the centre too.", "Densities of states are of both spins, and are converged to about 5%, except beside narrow peaks and in dips. Those at the Fermi level are averaged over about 0.1 eV, so beside a steep edge they take in its tail.", "The rest of the states lies in shells that aren't named, such as most elements' outer s, or in no orbital, as between the atoms.", "These states are calculated without spin–orbit coupling, which would split Bi 6p."], "structure": {"cell": {"a": 4.52, "c": 12.04}, "sites": [["Bi", "6c", 0, 0, 0.2337]], "relaxed_in": "r²SCAN+rVV10", "starting_structure": "a measured one from the Crystallography Open Database"}, "values": {"filled_shells": {"Bi 6s": {"electrons_per_atom": 1.9, "centre_eV": -10.83, "lower_mark_eV": -12.7, "upper_mark_eV": -6.6}, "Bi 6p": {"electrons_per_atom": 3.1, "centre_eV": -2.58, "lower_mark_eV": -7.0, "upper_mark_eV": -0.9}}, "states_at_the_fermi_level_per_eV_per_atom": 0.075, "mean_states_per_eV_per_atom_in_ranges_from_the_fermi_level": {"−1.5 to 0 eV": 0.53, "−0.3 to 0 eV": 0.17, "0 to 0.3 eV": 0.042, "0 to 1.5 eV": 0.47}, "shares_at_the_fermi_level_percent": {"Bi 6p": 85, "Bi 6s": 13, "the rest": 2}, "states_at_the_fermi_level_per_eV_per_atom_of_its_element": {"Bi 6s": 0.01, "Bi 6p": 0.064}}, "ground_state": {"method": "r²SCAN+rVV10", "program": "our DFT code", "energy_above_hull_meV_per_atom": 0, "magnetic_order": "none"}, "notes_on_the_results": {"notes": ["Within 1.5 eV of the Fermi level the density of states, per eV and atom and averaged over about 0.1 eV, is highest (0.88) at −1.45 eV. Within 1.5 eV of the Fermi level it is lowest (0.031) at +0.10 eV."]}, "run_times": {"this_property": ["Our DFT code, r²SCAN+rVV10 single point with density of states (2 atoms, 10×10×10 k-mesh, 18×18×18 k-mesh for the density of states): 12 s on 4 vCPUs (AMD EPYC)."]}}